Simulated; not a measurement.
{"formula": "Ba3InN", "space_group": "P-1", "property": "Bader charges", "method": {"name": "r²SCAN+rVV10, with Bader's analysis of the density", "program": "our DFT code", "known_error": "In our tests on over 100 crystals, our DFT code's and VASP's mean charges of an element differed by 0.01 e in the median, and by about 0.3 e at most, in perchlorates, where our DFT code's match a calculation with all the electrons."}, "notes": ["Sites are numbered by element in the order of the structure's list, and are given only where an element's atoms differ by 0.05 e or more.", "A Bader charge is not an oxidation state: in a salt it's usually smaller, and in an alloy it also counts how the atoms share the space.", "Our own script averages the atoms' charges, and gives any maximum of the density on a bond between two like atoms of a non-metal or metalloid to those atoms."], "caution": "Some of these results are doubtful; see the notes after them.", "structure": {"cell": {"a": 7.181, "b": 7.63, "c": 7.907, "alpha": 113.77, "beta": 95.54, "gamma": 102.52}, "sites": [["Ba", "2i", 0.0826, 0.2196, 0.4675], ["Ba", "2i", 0.3183, 0.1637, 0.95], ["Ba", "2i", 0.3841, 0.7405, 0.3995], ["In", "2i", 0.111, 0.6368, 0.9374], ["N", "2i", 0.2676, 0.0338, 0.6011]], "relaxed_in": "r²SCAN+rVV10", "starting_structure": "a calculated one from the Alexandria database"}, "values": {"mean_charges_e": null}, "ground_state": {"method": "r²SCAN+rVV10", "program": "our DFT code", "energy_above_hull_meV_per_atom": 68, "magnetic_order": "ferromagnetic", "kind_of_order_is_decided_in_this_method": false}, "notes_on_the_results": {"notes": ["A run for this analysis departs from the ground state's: a moment differs by 0.92 μB. So one of the two isn't converged, or they are in different states. For that reason its figures, which follow, don't count as the crystal's values.", "Bader charges, in e, as each element's mean: Ba +1.08, In −1.44 and N −1.80.", "Where an element's atoms differ, their charges by site are: Ba1 +1.13, Ba2 +1.10 and Ba3 +1.01.", "The atoms' regions have mean volumes, in Å³, of: Ba 36.2, In 59.7 and N 20.9.", "The remaining notes are on the crystal's structure and ground state.", "The crystal lies 68 meV per atom above another structure of this formula, one from our own calculations in space group C2/m.", "The magnetic order is undecided, since the lowest states are too close to rank with confidence. DFT often gives a metal weak moments that the real one lacks, so this one's may not be real."]}, "run_times": {"this_property": ["Our DFT code, r²SCAN+rVV10 single point with Bader charges (10 atoms, 294 k-points, spin-polarised): 10 min on 16 vCPUs (AMD EPYC)."]}}